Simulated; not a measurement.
{"formula": "C10H10O6", "space_group": "C2/c", "property": "relaxed structure and formation energy", "method": {"name": "r²SCAN+rVV10", "program": "dft", "known_error": "On molecular and organic crystals with hydrogen in our tests, none with a Hubbard U, it put 14 formation energies 0.1 eV per atom below their measured enthalpies, and made volumes 5% too small, on average. Its competing phases and elements may have used any of our builds. Put on one zero, their energies agreed within 0.13 meV per atom in nine of ten, but about one magnetic run in fifty ended in another state."}, "notes": ["The hull is built from a list of measured and predicted phases of these elements, in the same method. Most of those were relaxed by a learned potential and then loosely by DFT, which in a few left the potential's cell as it was.", "The formation energy leaves out zero-point energy, which matters with so much hydrogen.", "The cohesive energy is relative to free atoms, and not to free molecules.", "An organic compound can lie far above the hull and still keep, since its bonds change only over high barriers.", "The groups are judged by their atoms' distances, and leave out bonds to metals.", "A label such as C1 counts that element's sites, in the structure's order.", "The formation energy is relative to graphite, H₂ molecules and O₂ molecules.", "Our list of phases has no other structure of this formula, so none was compared.", "In a crystal of molecules, the gap in r²SCAN+rVV10 was typically 35 to 45% narrower than by G₀W₀ in our tests."], "values": {"formation_energy_eV_per_atom": -0.478, "energy_above_hull_meV_per_atom": 218, "cohesive_energy_eV_per_atom": 5.0, "band_gap_eV": 2.26, "gap_is_direct": true, "least_direct_gap_eV": 2.26, "density_g_per_cm3": 1.67, "volume_Å3_per_atom": 8.65, "magnetic_order": "none", "covalent_groups_of_non_metals_per_formula_unit": {"C10H10O6": 1}, "dimensions_of_bonding": 0, "is_polar": false, "nearest_neighbours_Å": {"H–O": 0.98, "C–H": 1.08, "C–O": 1.22, "C–C": 1.39}, "neighbours": {"C1": "3 H at 1.09 Å and 1 O at 1.43 Å", "C2": "1 O at 1.35 Å and 2 C at 1.39 and 1.41 Å", "C3": "1 H at 1.08 Å and 2 C at 1.39 Å (C–C–C 121°)", "C4": "3 C (1 at 1.39, 1 at 1.41 and 1 at 1.49 Å)", "C5": "2 O at 1.22 and 1.33 Å (119° apart) and 1 C at 1.49 Å", "H1, H2, H3 and H4": "1 C at 1.08 to 1.09 Å", "H5": "1 O at 0.98 Å, facing 1 O at 1.72 Å (O–H···O 144°)", "O1": "2 C at 1.35 and 1.43 Å (118° apart)", "O2": "1 C at 1.22 Å", "O3": "1 H at 0.98 Å and 1 C at 1.33 Å"}, "lowest_mixture_of_other_formulas": [{"formula": "H2O", "space_group": "R-3", "share_of_atoms": 0.577, "formation_energy_eV_per_atom": -1.067, "structure_is_from": "the Materials Project"}, {"formula": "C", "share_of_atoms": 0.365}, {"formula": "CO2", "space_group": "Pa-3", "share_of_atoms": 0.058, "formation_energy_eV_per_atom": -1.384, "structure_is_from": "the Materials Project"}], "energy_above_that_mixture_meV_per_atom": 218}, "structure": {"cell": {"a": 11.748, "b": 10.357, "c": 7.396, "beta": 90.66}, "sites": [["C", "8f", 0.0236, 0.1464, 0.03], ["C", "8f", 0.0409, 0.3765, 0.0401], ["C", "8f", 0.0632, 0.3917, 0.548], ["C", "8f", 0.1053, 0.4858, 0.089], ["C", "8f", 0.2173, 0.4811, 0.1857], ["H", "8f", -0.017, 0.1429, 0.617], ["H", "8f", 0.0755, 0.0671, 0.0798], ["H", "8f", 0.0608, 0.1446, 0.4099], ["H", "8f", 0.115, 0.3096, 0.5867], ["H", "8f", 0.2122, 0.2956, 0.1898], ["O", "8f", 0.0846, 0.2596, 0.0846], ["O", "8f", 0.2318, 0.0793, 0.2726], ["O", "8f", 0.2378, 0.1332, 0.7716]], "relaxed_in": "r²SCAN+rVV10", "before_relaxation": {"source": "a measured one from the Crystallography Open Database", "space_group": "C2/c", "cell": {"a": 11.642, "b": 10.737, "c": 7.655, "beta": 93.8}, "sites": [["C", "8f", 0.008, 0.1563, 0.0241], ["C", "8f", 0.0363, 0.3785, 0.0366], ["C", "8f", 0.0688, 0.4002, 0.5554], ["C", "8f", 0.1058, 0.4791, 0.0927], ["C", "8f", 0.2204, 0.4668, 0.1944], ["H", "8f", 0.0046, 0.1557, 0.6037], ["H", "8f", 0.0479, 0.0798, 0.063], ["H", "8f", 0.0664, 0.1611, 0.4233], ["H", "8f", 0.1158, 0.3318, 0.5932], ["H", "8f", 0.2146, 0.2997, 0.1881], ["O", "8f", 0.0766, 0.262, 0.0775], ["O", "8f", 0.2253, 0.0569, 0.2546], ["O", "8f", 0.2382, 0.1469, 0.7711]]}}, "measured": ["Measured at 153 K: a = 11.642 Å, b = 10.737 Å, c = 7.655 Å and β = 93.80° (Acta Crystallographica C, 2011; COD 2018215). The relaxed volume is 5.8% smaller. In the measured cell, the relaxed fractional coordinates put every atom but H within 0.29 Å of its measured place, and every H within 0.37 Å. A measured place of H is often rough, above all where it was found with X-rays, which hardly see H and put it too near the atom that it is bonded to."], "notes_on_the_results": {"notes": ["DFT reaches this structure both by itself and after a learned potential has taken the relaxation's first steps. No distortion of lower symmetry was looked for, except any that an order of spins or orbitals brings, so the crystal may be unstable against one.", "Its volume ends 6% smaller than in the measured structure from which it began. The calculation leaves out thermal and zero-point expansion.", "The strongest bonds, judged by their lengths, form separate C₁₀H₁₀O₆ groups, and the shortest contact between those is H–H at 2.00 Å. Between atoms other than H it is O–O at 2.89 Å.", "No moments survive from a start with parallel spins.", "The band gap is direct, at the zone-boundary point k = (1, 0, 0). The conduction bands are as low at the zone-boundary point k = (0.5, 0.5, 0), to within 0.01 eV. Here k is in the reciprocal axes of the conventional cell."]}, "run_times": {"relaxation_and_ground_state": ["The learned potential PET-MAD, first guess at the structure, which DFT may not use (52 atoms): 26 s on 4 vCPUs (Intel Xeon).", "r²SCAN+rVV10 single point, 2 runs (52 atoms, 24 k-points, spin-polarised): 20 to 22 s each on 16 vCPUs (Intel Xeon).", "r²SCAN+rVV10 relaxation, 5 runs (52 atoms): from 7 s (24 k-points, 2 steps) to 23 s (24 k-points, 16 steps) on 16 vCPUs, summing to 74 s.", "r²SCAN+rVV10 single point with band energies, 2 runs (52 atoms, 24 k-points): 14 s (bands at 39 k-points) and 28 s (bands at 67 k-points) on 16 vCPUs (Intel Xeon).", "Together these used 44 vCPU-minutes."]}}